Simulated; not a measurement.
{"formula": "Rb2CuTaS4", "space_group": "Fddd", "property": "large polarons", "method": {"name": "r²SCAN+rVV10, by Fröhlich's model and Feynman's solution of it, from the band masses, the Born charges and the vibrations at Γ, with the response to a field in r²SCAN", "program": "dft", "known_error": "In our tests on six simple semiconductors and halides, the electrons' coupling lay within 20% of the value that follows from measurements in five (listed by Devreese, arXiv:cond-mat/0004497) and was half of it in CuCl (whose measured phonon we took from memory), and holes, edges of d or f bands and compounds of Pb, Bi or Po weren't tested."}, "notes": ["Spin–orbit coupling is left out. Where an edge is made of the levels of Ta, other than s levels, it can change that carrier's mass severalfold, and the other values change with the mass.", "Masses are in electron masses, at the polar phonons' energy from each band edge, and α is the Fröhlich coupling. The model leaves out short-range forces, which can trap a carrier whatever its α.", "Here k is in the reciprocal vectors of the cell that is given.", "The remaining notes are on the crystal's structure and ground state.", "r²SCAN+rVV10 puts Cu's and Ag's filled d levels too high, so such a compound's gap is typically 0.6 to 1.1 eV too narrow, and can close."], "structure": {"origin_choice": 2, "cell": {"a": 5.555, "b": 13.391, "c": 23.633}, "sites": [["Rb", "16g", 0.125, 0.125, 0.4467], ["Cu", "8a", 0.125, 0.125, 0.125], ["Ta", "8b", 0.125, 0.125, 0.625], ["S", "32h", 0.1182, 0.2771, 0.9296]], "relaxed_in": "r²SCAN+rVV10", "starting_structure": "a measured one from the Crystallography Open Database"}, "values": {"electron_frohlich_coupling": 5.44, "electron_polaron_binding_meV": 101, "electron_polaron_mass_m_e": null, "hole_frohlich_coupling": null, "hole_polaron_binding_meV": null, "hole_polaron_mass_m_e": null, "mean_longitudinal_polar_phonon_meV": 18}, "ground_state": {"method": "r²SCAN+rVV10", "program": "dft", "energy_above_hull_meV_per_atom": 0, "magnetic_order": "none"}, "notes_on_the_results": {"notes": ["ε∞ is 4.02 and ε₀ is 6.46, and 1/ε∞ − 1/ε₀, as a mean over directions, is 0.0958. The longitudinal polar modes that screen most lie between 11 and 54 meV. One mean stands for them only roughly.", "Electrons, at a point near k = (0, 0, 0.67): the conductivity mass is 2.5, and α uses ⟨√m⟩² = 3.3, over 2 bands. Summed over the polar modes, α is 5.44, and with a mean phonon of 17 meV the length √(ħ/2mω) is 8.2 Å. The polaron is bound by 101 meV, and its mass is 86. With the band's anisotropy, the coupling is taken to add to the polaron's mass as α = 8.13 would in a round band. The bands' mixing, which is left out, would make the polaron heavier. By direction and band, the masses run from about 0.93 to 44 or more, so one mass stands for them only roughly. The polaron's mass counts as no value, since at so strong a coupling it rises steeply with any error in α, and the carrier may trap itself.", "Holes, at a point near k = (0.49, 0, 0): their bands are flat in some direction, so they have no mass, and the model doesn't apply."]}, "run_times": {"this_property": ["r²SCAN+rVV10 finite-difference Γ-point phonons with their ground state (16 atoms, 40 k-points): 75 s on 16 vCPUs (AMD EPYC).", "r²SCAN DFPT permittivity and Born charges with their ground state (16 atoms, 40 k-points, further k-points of its own for the field's response): 22 s on 16 vCPUs (AMD EPYC).", "r²SCAN+rVV10 single point with band energies, 3 runs (16 atoms, 20 k-points): from 8 s (bands at 21 k-points) to 18 s (bands at 106 k-points) on 16 vCPUs (AMD EPYC), summing to 37 s.", "r²SCAN+rVV10 single point with band energies, 3 runs (16 atoms, 20 k-points, bands at 1 k-point): 11 to 18 s each on 4 vCPUs (AMD EPYC), summing to 41 s.", "Together these used 38 vCPU-minutes."]}}